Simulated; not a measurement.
{"step": "Si–Si + HF → Si–F + H–Si", "site": "a vacancy of O", "place": "0.1 Å into the amorphous SiO₂ from interface 1, strained Si₀.₇₅Ge₀.₂₅(001) under SiO₂", "stack": "SiO₂ on strained Si₀.₇₅Ge₀.₂₅(001)", "series": ["the reactions of one O vacancy (at O203, a vacancy of O) in a stack of SiO₂ on strained Si₀.₇₅Ge₀.₂₅(001), by the reagent", "the step Si–Si + HF → Si–F + H–Si, at the O vacancy of amorphous SiO₂ in a stack of SiO₂ on strained Si₀.₇₅Ge₀.₂₅(001), by its depth at interface 1, strained Si₀.₇₅Ge₀.₂₅(001) under SiO₂", "Si–Si + HF → Si–F + H–Si, at the vacancy that O203 leaves in a stack of SiO₂ on Si(001) (model 3), and in stacks of the same bonding, by the channel's share of Ge"], "model": "The clean cell has 208 atoms and is 10.9 × 10.9 Å in the plane. It repeats 18 Å of Si₀.₇₅Ge₀.₂₅ and 12 Å of amorphous SiO₂, with no vacuum. In the plane the Si₀.₇₅Ge₀.₂₅ has r²SCAN's lattice constant of Si (a = 5.444 Å). The alloy is ordered, but its atoms that bond to the film's anions are all Si, and so are those that bear H. Its band edges are those of a 16-atom cell of another order, which in r²SCAN lay within 0.06 eV (about 10% of the gap) of the mean of six random 64-atom ones. The film is one small, fully bonded network of about 2.2 g/cm³, which stands in for the glass. The channel's atoms with one, two and three bonds to O number 2, 5 and 2 at interface 1, and 2, 5 and 0 at interface 2. The cell has the bonds of a model of SiO₂ on Si(001). That is one of 48 networks that were annealed by switching bonds under a model of springs, with six H atoms on chosen sorts of site. The learned potential PET-MAD relaxed the lowest, and r²SCAN chose among eight for a low energy, a clean gap, a small field in the channel and a usual density. The cell was aged until 47 anneals and pushes with PET-MAD proposed nothing that r²SCAN put 0.01 eV lower. r²SCAN then relaxed its atoms and its period. A real interface has many local structures, and this is only one. The disorder of so small a cell leaves a built-in field of about 0.5 V/nm in the film, in HSE06, which shifts its levels with depth. The alloy's order has two planes of pure Si and two of half Ge in turn, which a trend with depth will follow. The three planes beside interface 2 have no Ge.", "method": "Plane-wave PAW DFT in our DFT code, with waves that fade out about a cutoff of 510 eV and end at 561, the one k-point (¼, ¼, ¼) and 0.01 eV of Gaussian smearing. A model of springs sketched routes for this step, with its possible partners and the sides from which they meet. A learned potential followed those, and proposed 3 routes. The meta-GGA r²SCAN took a single point at each one's top, and relaxed the ends of each, with all atoms free in a fixed lattice. It ran a climbing-image nudged elastic band of five inner images on 2 of them, and the one with about the lowest top is given, with a preference for the named bonds and for low ends. The screened hybrid HSE06 then relaxed that route's ends and band again. The values in the double range-separated hybrid HISS are single points on HSE06's structures. The values in r²SCAN+rVV10 and the GGA RPBE are single points on r²SCAN's structures. The periodic images of each stage's fitted dipole are removed by this study's own model of layered dielectrics. Every functional's start, top and end were solved with a search for lower electronic states. This is one step at one site of one model, and another mechanism can be lower. The energies have no vibrations, tunnelling or temperature.", "known_errors": "Against 10 measured activation energies of H₂'s reaction with dangling bonds and of the H's loss, with zero-point terms, HSE06 was 0.35 eV off on average (16% of their size). That missed our marks, but beat predicting no change between like cases. The others' mean misses were: HISS 0.36 eV (17%), r²SCAN 0.39 eV (18%). At the Si and Ge of a channel, its barriers counted from H₂ in the gas were on average 0.33 eV too low (21%), and its energies to free an H atom 0.48 eV too high (18%). Some of the measured barriers count from H₂ dissolved in the oxide, which could move that first error by 0.1 eV (6%) either way. Those are all in Si, SiGe, SiC or SiO₂, and no other material's, passivant's or step's energy was checked. In 162 cases drawn at random, a wider search from another seed found a top over 0.1 eV lower in r²SCAN for 11, by up to 1.05 eV (65% of its barrier). In 124 cases, VASP's r²SCAN barrier on the same structures differed by 0.01 eV on average (0.9%). A site alone was relaxed once from the clean stack's structure, with no search for lower forms. ", "conventions": "The reaction energy is the end's less the start's. Each is this route's own local minimum, with the reactants or the products side by side, and their lowest form can lie well under it. Atoms keep their numbers in the clean stack, but for added ones and the site's own H, which follow those, and z runs across the layers. Each near atom is given in one periodic image, so a bond may cross the cell's edge. An IAO charge is an atom's charge in our DFT code's intrinsic atomic orbitals.", "bonds_in_HSE06": {"broken": ["Si98–Si123", "F209–H210"], "formed": ["Si98–H210", "Si123–F209"]}, "barrier_eV": {"HSE06": 1.74, "HISS": 1.84, "r²SCAN": 1.6, "RPBE": 1.62}, "reverse_barrier_eV": {"HSE06": 3.0, "HISS": 3.32, "r²SCAN": 2.9, "RPBE": 2.42}, "reaction_energy_eV": {"HSE06": -1.27, "HISS": -1.48, "r²SCAN": -1.3, "RPBE": -0.8}, "agreement_of_the_functionals": {"spread_of_the_barrier": "0.24 eV, or 14% of HSE06's barrier", "all_give_the_reaction_energy_one_sign": true}, "paths": {"HSE06": {"distance_along_it_angstrom": [0.0, 1.17, 2.27, 3.53, 4.92, 6.36, 7.59], "uncorrected_energy_eV": [0.0, 0.63, 1.74, 0.08, -0.73, -1.14, -1.26], "lengths_angstrom": {"Si98–Si123": [2.49, 2.63, 2.95, 3.38, 3.52, 3.64, 3.79], "Si98–H210": [2.99, 2.28, 1.75, 1.48, 1.47, 1.47, 1.47], "Si123–F209": [2.89, 2.71, 2.07, 1.65, 1.61, 1.6, 1.59], "F209–H210": [0.96, 0.94, 1.23, 1.95, 2.13, 2.22, 2.28]}}, "r²SCAN": {"distance_along_it_angstrom": [0.0, 0.99, 2.24, 3.52, 4.93, 6.35, 7.76], "uncorrected_energy_eV": [0.0, 0.5, 1.6, 0.0, -0.77, -1.15, -1.3], "lengths_angstrom": {"Si98–Si123": [2.49, 2.58, 2.94, 3.31, 3.47, 3.6, 3.79], "Si98–H210": [2.99, 2.37, 1.75, 1.5, 1.48, 1.47, 1.47], "Si123–F209": [2.87, 2.75, 2.13, 1.66, 1.62, 1.61, 1.59], "F209–H210": [0.96, 0.94, 1.26, 2.0, 2.16, 2.22, 2.28]}}}, "hydrogen's_vibrations_in_r²SCAN": {"moving_atoms_with_all_others_held": ["H210"], "harmonic_modes_per_cm": {"start": [806, 904, 3085], "top": ["921i", 830, 1354], "end": [655, 929, 2290]}, "zero_point_energy_to_add_eV": {"barrier": {"H": -0.162, "D": -0.115}, "reverse_barrier": {"H": -0.105, "D": -0.074}, "reaction_energy": {"H": -0.057, "D": -0.04}}}, "rates": {"about": "Estimates as (kT/h) exp(−barrier/kT), with any zero-point term above, and with no entropy or tunnelling. They are for atoms that already lie as at that end, so the supply of a reactant isn't in them. A barrier under 0.15 eV has none, nor has a path with no top between its ends, or an end that is held or that lies over a dip. The isotope ratio is from the harmonic partition functions of the modes above. An error of 0.1 eV is a factor of 18 at 125 °C, and of 6 at 400 °C.", "forward at 125 °C": {"log10_per_second": {"HSE06": -7.1, "HISS": -8.3, "r²SCAN": -5.3, "RPBE": -5.5}, "spread_in_decades": 3.0, "rate_over_that_with_D_for_every_moving_H": 4.2}, "forward at 400 °C": {"log10_per_second": {"HSE06": 1.3, "HISS": 0.6, "r²SCAN": 2.4, "RPBE": 2.2}, "spread_in_decades": 1.8, "rate_over_that_with_D_for_every_moving_H": 2.4}, "reverse at 125 °C": {"log10_per_second": {"HSE06": -23.7, "HISS": -27.8, "r²SCAN": -22.5, "RPBE": -16.4}, "spread_in_decades": 11.4, "rate_over_that_with_D_for_every_moving_H": 2.6}, "reverse at 400 °C": {"log10_per_second": {"HSE06": -8.5, "HISS": -10.9, "r²SCAN": -7.8, "RPBE": -4.2}, "spread_in_decades": 6.7, "rate_over_that_with_D_for_every_moving_H": 1.9}}, "electrons_in_HSE06": {"gap of Si₀.₇₅Ge₀.₂₅, eV": 0.91, "start": {"iao_charges": {"F209": -0.52, "H210": 0.44, "Si123": 1.46, "Si98": 0.48}}, "top": {"iao_charges": {"F209": -0.56, "H210": 0.16, "Si123": 1.64, "Si98": 0.54}}, "end": {"iao_charges": {"F209": -0.55, "H210": -0.11, "Si123": 1.88, "Si98": 0.72}}}, "ends_in_HSE06": {"start": [{"atom": "F209", "bonds_angstrom": {"H210": 0.955}}, {"atom": "H210", "bonds_angstrom": {"F209": 0.955}}, {"atom": "Si123", "bonds_angstrom": {"O188": 1.611, "O171": 1.635, "O152": 1.653, "Si98": 2.494}, "bond_angles_degrees": [105.3, 105.7, 108.5, 111.1, 112.2, 113.6]}, {"atom": "Si98", "bonds_angstrom": {"O208": 1.687, "Ge95": 2.318, "Si90": 2.351, "Si123": 2.494}, "bond_angles_degrees": [98.3, 99.6, 108.3, 110.1, 118.3, 122.0]}], "end": [{"atom": "F209", "bonds_angstrom": {"Si123": 1.589}}, {"atom": "H210", "bonds_angstrom": {"Si98": 1.465}}, {"atom": "Si123", "bonds_angstrom": {"F209": 1.589, "O188": 1.595, "O171": 1.608, "O152": 1.615}, "bond_angles_degrees": [99.3, 101.2, 108.6, 109.9, 113.6, 123.6]}, {"atom": "Si98", "bonds_angstrom": {"H210": 1.465, "O208": 1.638, "Si90": 2.294, "Ge95": 2.326}, "bond_angles_degrees": [101.7, 104.4, 106.8, 109.7, 113.4, 119.5]}]}, "near_atoms_in_HSE06_angstrom": {"start": {"H210": [-1.31, -1.27, 0.12], "F209": [-0.53, -1.7, 0.46], "Si98": [-0.2, 1.31, -0.89], "Si123": [1.47, 0.37, 0.7], "O108": [-2.34, -0.51, -0.7], "O188": [0.88, 0.1, 2.18], "Si90": [-1.5, -0.18, -2.16], "O171": [2.14, -1.02, 0.15], "O208": [-1.44, 2.34, -0.38], "O152": [2.74, 1.41, 0.91], "Si127": [0.03, -0.79, 3.22], "O157": [-1.5, -0.32, 3.17], "Si101": [2.69, -2.0, -1.03], "Ge95": [1.22, 2.51, -2.27], "O172": [0.09, -2.37, 2.92], "H106": [-1.7, -3.66, -0.47], "Ge93": [1.0, -3.19, -2.24], "Si97": [-3.86, -1.14, -0.71], "Si99": [-2.66, 3.29, -0.96], "Si85": [2.42, 0.93, -3.66], "Si125": [3.37, 2.89, 1.18], "O107": [-3.55, -2.25, -1.84], "Si100": [-0.64, -4.5, -1.07], "Si94": [3.8, -0.58, -2.51], "O174": [1.34, -4.2, 1.34], "O197": [-4.31, -1.91, 0.63], "Si135": [1.03, -3.66, 2.84], "Ge103": [2.35, 4.06, -0.68], "Si81": [-2.98, 0.87, -3.72], "H109": [4.92, 0.82, 0.14], "Si84": [-0.27, 3.64, -3.77], "Si102": [-5.46, 0.46, -1.2], "O173": [4.67, -2.05, 2.56]}, "top, those over 0.1 Å from the start": {"H210": [0.0, 0.0, 0.0], "F209": [0.04, -1.15, 0.43], "Si98": [-0.31, 1.38, -1.04], "Si123": [1.6, 0.14, 0.84], "O188": [1.1, 0.06, 2.36], "O171": [2.49, -1.08, 0.26], "O157": [-1.41, -0.24, 3.12], "Si101": [2.79, -2.04, -1.02], "H106": [-1.59, -3.53, -0.39]}, "end, those over 0.1 Å from the start": {"H210": [-0.23, 0.72, 0.22], "F209": [1.96, 0.7, -0.39], "Si98": [-0.55, 1.37, -1.05], "Si123": [2.36, 0.09, 1.03], "O108": [-2.31, -0.61, -0.77], "O188": [1.16, 0.09, 2.08], "Si90": [-1.61, -0.26, -2.27], "O171": [2.69, -1.41, 0.57], "O208": [-1.7, 2.44, -0.59], "O152": [3.48, 1.15, 1.52], "Si127": [0.18, -0.75, 3.07], "O157": [-1.3, -0.16, 2.96], "Si101": [2.83, -2.1, -0.93], "Ge95": [1.12, 2.46, -2.23], "O172": [0.18, -2.3, 2.63], "H106": [-1.47, -3.68, -0.25], "Si97": [-3.82, -1.22, -0.73], "Si99": [-2.84, 3.45, -1.13], "Si125": [3.63, 2.78, 1.41], "O107": [-3.55, -2.43, -1.78], "Si100": [-0.56, -4.56, -1.04], "O174": [1.45, -4.27, 1.26], "Si135": [1.12, -3.62, 2.7], "Ge103": [2.44, 3.8, -0.58], "Si81": [-3.05, 0.84, -3.79], "H109": [5.07, 0.83, 0.07], "Si102": [-5.39, 0.41, -1.27], "O173": [4.78, -1.92, 2.65]}}, "other_routes_in_r²SCAN": ["Its top lies 0.00 eV over the given one's."], "run_times": ["r²SCAN relaxation in our DFT code (208 atoms): 37 s on 16 vCPUs (AMD EPYC).", "r²SCAN single point with a search for lower states in our DFT code, 5 runs (207 to 209 atoms): 97 to 244 s each on 16 vCPUs (AMD EPYC, Intel Xeon).", "sketches of the reaction's routes from a model of springs: 5 s on 2 vCPUs (AMD EPYC).", "searches for saddles and their ends with a learned potential, and not DFT (209 atoms): 22 s on one shared H100.", "r²SCAN single point in our DFT code, 3 runs (209 atoms): 40 to 99 s each on 16 vCPUs (Intel Xeon).", "r²SCAN relaxation of a reaction's end in our DFT code, 7 runs (207 to 209 atoms): 62 to 357 s each on 16 vCPUs (AMD EPYC, Intel Xeon).", "r²SCAN elastic band in our DFT code, 2 runs (209 atoms): 1,044 to 1,285 s each on 16 vCPUs (Intel Xeon).", "HSE06 relaxation in our DFT code (208 atoms): 221 s on 16 vCPUs (AMD EPYC).", "HSE06 single point with a search for lower states in our DFT code, 2 runs (207 to 208 atoms): 30 to 34 s each on one H100.", "HSE06 relaxation of a reaction's end in our DFT code, 2 runs (209 atoms): 182 to 190 s each on 16 vCPUs (AMD EPYC).", "HSE06 elastic band in our DFT code (209 atoms): 88 s on one H100.", "HSE06 single point with a search for lower states in our DFT code, 3 runs (209 atoms): 456 to 572 s each on 32 vCPUs (AMD EPYC, Intel Xeon).", "HSE06 relaxation of a reaction's end in our DFT code (207 atoms): 14 s on one H100.", "HISS single point with a search for lower states in our DFT code, 3 runs (209 atoms): 414 to 589 s each on 32 vCPUs (AMD EPYC).", "HISS single point with a search for lower states in our DFT code (208 atoms): 58 s on one H200.", "HISS single point with a search for lower states in our DFT code (207 atoms): 44 s on one H100.", "RPBE single point with a search for lower states in our DFT code, 5 runs (207 to 209 atoms): 51 to 147 s each on 16 vCPUs (AMD EPYC, Intel Xeon, Intel Xeon 6975P-C).", "r²SCAN+rVV10 single point with a search for lower states in our DFT code, 5 runs (207 to 209 atoms): 75 to 189 s each on 16 vCPUs (AMD EPYC, Intel Xeon).", "r²SCAN displacements of hydrogen in our DFT code, 3 runs (209 atoms): 158 to 299 s each on 16 vCPUs (AMD EPYC, Intel Xeon)."]}